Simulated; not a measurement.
{"material": "amorphous ZrO₂ on InGaP₂", "family": "amorphous insulators on silicon, germanium and other cubic channels", "design": {"channel": "InGaP2", "host": "Zr", "guest": null, "share": 0.4, "nitrogen": 0}, "what": "one periodic stack of amorphous ZrO₂ and InGaP₂(001), with two interfaces", "formula": "Ga24In24Zr42O96P40", "method": "A stack is periodic, with two abrupt interfaces on InGaP₂(001), and has no native oxide, interlayer, hydrogen or fixed charge. Both of the channel's faces end in Ga and In. The insulator has just enough extra anions to take the electrons of the faces' cut bonds. The channel is an unstrained, ordered cell of eight atoms, and not a random alloy. The insulator was melted and quenched between the faces by the learned potential PET-MAD, with every mass set to 25 u, under restraints that keep the channel whole, its back bonds free of anions, the anions apart and the film unpolarised. Then r²SCAN relaxed it for up to about eight steps at one k-point, with the channel's inner planes held, and lined up the two sides by the potentials at their atoms. The insulator's edges are medians over 6 cells of the glass alone, which PET-MAD quenched and r²SCAN relaxed. They are from PBE0 with 1/ε∞ of exact exchange, in one snapshot of PET-MAD's zero-point and 300 K vibrations. The channel's edges are HSE06's at r²SCAN's lattice, with the valence edge raised as spin–orbit coupling raises r²SCAN's. The code is our DFT code, but for the channel's lattice and spin–orbit shift and the glass's ε∞, which are VASP's.", "check_against_measurements": {"summary": "This method failed its check, against internal photoemission from one group on 12 channels and photoemission from seven groups on silicon. Between channels, a change in the insulator's conduction edge over the channel's valence edge was 0.68 eV off (root mean square), where 0.5 was allowed and predicting no change gives 0.70. A change of insulator was 0.69 eV off for electrons, against 0.64, and 0.87 for holes, against 0.92. Without silica, both were about twice as far off as predicting no change. Against internal photoemission, the conduction edges of insulators other than silica lay 0.5 eV too low on silicon, on average, and 0.5 eV too high on germanium. Barriers for holes were 0.7 eV too high on average, and Al₂O₃'s and HfO₂'s on silicon 0.9 to 2.3 eV too high. Nine of the alloy channels weren't compared, SiGe among them. The channel's gap, which the barrier for electrons subtracts, is unchecked, as are the density, the permittivity and the bonds.", "properties": {}}, "caveats": ["The potential feels no long-range field, and it sets where the ions near the interface end up, and so the interface's dipole. Melting eight pairs again in r²SCAN moved their mean barriers by up to 0.7 eV, and the standard errors leave that out.", "A stack has a gap if r²SCAN gives it over 0.3 eV at its one k-point. The others are averaged in, and the mean is unsound if they are the majority.", "By our own rule, a cell is partly crystallised if its cations' strongest Bragg peak is over half a perfect crystal's. Glassy ones have 0.15 to 0.4 of it, and some lie between.", "The hybrid's gaps of these glasses can miss those of real films by about 2 eV either way. Silica's is 9.9 eV against a measured 8.9 (Afanas'ev and Stesmans, 2000)."], "this_stack": {"electron_barrier_ev": 1.464, "hole_barrier_ev": 2.242, "r2scan_gap_at_one_k_point_ev": 2.024}, "mean_of_all_stacks": {"electron_barrier_ev": 1.268, "hole_barrier_ev": 2.438, "percent_with_a_gap": 100.0}, "partly_crystallised": false, "strongest_bragg_peak_of_the_cations": 0.247, "mean_atom_of_the_channel_faces": {"bonds_to_insulator_anions": 2.125, "bonds_to_insulator_cations": 0.0, "bonds_along_the_face": 0.0, "share_with_under_four_bonds": 0.0}, "largest_force_left_ev_angstrom": 0.042, "quench_ps": 13.8, "structure_from_learned_potential": {"lattice_angstrom": [[11.355, 0.0, 0.0], [0.0, 11.355, 0.0], [0.0, 0.0, 30.301]], "sites_fractional": [["Ga", 0.0031, 0.0062, 0.463], ["In", 0.2347, 0.2123, 0.4609], ["Ga", 0.0238, 0.4866, 0.4685], ["In", 0.2211, 0.7205, 0.4759], ["Ga", 0.5375, 0.9739, 0.4703], ["In", 0.7149, 0.2265, 0.4795], ["Ga", 0.5118, 0.5295, 0.4654], ["In", 0.8054, 0.7583, 0.4846], ["P", 0.1236, 0.3655, 0.4171], ["P", 0.4014, 0.1062, 0.426], ["P", 0.1186, 0.8678, 0.4229], ["P", 0.3832, 0.6428, 0.4218], ["P", 0.6051, 0.3702, 0.4256], ["P", 0.8733, 0.1341, 0.4247], ["P", 0.6435, 0.8538, 0.4232], ["P", 0.8955, 0.6188, 0.4257], ["Ga", 0.9946, 0.2495, 0.3744], ["In", 0.2533, 0.9951, 0.376], ["Ga", 0.9992, 0.746, 0.3757], ["In", 0.2558, 0.5045, 0.3747], ["Ga", 0.4978, 0.2491, 0.3759], ["In", 0.7509, 0.0004, 0.3756], ["Ga", 0.5065, 0.7562, 0.3749], ["In", 0.7498, 0.4985, 0.3786], ["P", 0.1144, 0.125, 0.3279], ["P", 0.3856, 0.375, 0.3279], ["P", 0.1144, 0.625, 0.3279], ["P", 0.3856, 0.875, 0.3279], ["P", 0.6144, 0.125, 0.3279], ["P", 0.8856, 0.375, 0.3279], ["P", 0.6144, 0.625, 0.3279], ["P", 0.8856, 0.875, 0.3279], ["Ga", 0.0, 0.0, 0.281], ["In", 0.25, 0.25, 0.281], ["Ga", 0.0, 0.5, 0.281], ["In", 0.25, 0.75, 0.281], ["Ga", 0.5, 0.0, 0.281], ["In", 0.75, 0.25, 0.281], ["Ga", 0.5, 0.5, 0.281], ["In", 0.75, 0.75, 0.281], ["P", 0.1144, 0.375, 0.2342], ["P", 0.3856, 0.125, 0.2342], ["P", 0.1144, 0.875, 0.2342], ["P", 0.3856, 0.625, 0.2342], ["P", 0.6144, 0.375, 0.2342], ["P", 0.8856, 0.125, 0.2342], ["P", 0.6144, 0.875, 0.2342], ["P", 0.8856, 0.625, 0.2342], ["Ga", 0.0, 0.25, 0.1874], ["In", 0.25, 0.0, 0.1874], ["Ga", 0.0, 0.75, 0.1874], ["In", 0.25, 0.5, 0.1874], ["Ga", 0.5, 0.25, 0.1874], ["In", 0.75, 0.0, 0.1874], ["Ga", 0.5, 0.75, 0.1874], ["In", 0.75, 0.5, 0.1874], ["P", 0.1144, 0.125, 0.1405], ["P", 0.3856, 0.375, 0.1405], ["P", 0.1144, 0.625, 0.1405], ["P", 0.3856, 0.875, 0.1405], ["P", 0.6144, 0.125, 0.1405], ["P", 0.8856, 0.375, 0.1405], ["P", 0.6144, 0.625, 0.1405], ["P", 0.8856, 0.875, 0.1405], ["Ga", 0.0012, 0.9982, 0.0969], ["In", 0.257, 0.2516, 0.0903], ["Ga", 0.0015, 0.4981, 0.0923], ["In", 0.258, 0.7401, 0.0937], ["Ga", 0.5032, 0.0059, 0.0914], ["In", 0.7481, 0.2523, 0.0929], ["Ga", 0.4972, 0.5054, 0.0896], ["In", 0.7461, 0.751, 0.0901], ["P", 0.1229, 0.3858, 0.0413], ["P", 0.4084, 0.142, 0.0419], ["P", 0.1205, 0.8767, 0.0544], ["P", 0.373, 0.6183, 0.0376], ["P", 0.6245, 0.3847, 0.0432], ["P", 0.8884, 0.1212, 0.0498], ["P", 0.6072, 0.881, 0.0391], ["P", 0.8888, 0.623, 0.0442], ["Ga", 0.0349, 0.2191, 0.0095], ["In", 0.2702, 0.9936, 0.0131], ["Ga", 0.0106, 0.7595, 0.006], ["In", 0.2035, 0.5268, 0.9767], ["Ga", 0.5162, 0.2957, 0.9853], ["In", 0.7725, 0.9932, 0.9982], ["Ga", 0.4595, 0.7748, 0.9947], ["In", 0.7658, 0.4945, 0.9927], ["O", 0.5372, 0.006, 0.8829], ["O", 0.7517, 0.8489, 0.5422], ["Zr", 0.5447, 0.8226, 0.88], ["O", 0.7699, 0.5349, 0.7458], ["O", 0.7702, 0.1982, 0.6697], ["Zr", 0.5288, 0.8809, 0.7476], ["O", 0.9425, 0.3127, 0.5977], ["O", 0.7172, 0.4716, 0.8295], ["O", 0.0421, 0.7397, 0.5746], ["O", 0.3777, 0.9229, 0.7102], ["Zr", 0.7203, 0.5174, 0.55], ["Zr", 0.4365, 0.0199, 0.6583], ["Zr", 0.1562, 0.0742, 0.6466], ["O", 0.2273, 0.0241, 0.8053], ["O", 0.7908, 0.0283, 0.9304], ["Zr", 0.9995, 0.7271, 0.8154], ["O", 0.2294, 0.5949, 0.7174], ["Zr", 0.6862, 0.1504, 0.8933], ["Zr", 0.5082, 0.4481, 0.6248], ["Zr", 0.657, 0.6306, 0.7976], ["O", 0.588, 0.5986, 0.5942], ["Zr", 0.1128, 0.0919, 0.9215], ["O", 0.8133, 0.2656, 0.8835], ["Zr", 0.3516, 0.2874, 0.712], ["Zr", 0.8753, 0.4555, 0.7947], ["Zr", 0.2191, 0.5294, 0.8657], ["O", 0.4369, 0.4199, 0.959], ["Zr", 0.7739, 0.9062, 0.8146], ["O", 0.6523, 0.3758, 0.5921], ["O", 0.6075, 0.621, 0.5061], ["O", 0.1532, 0.463, 0.5876], ["O", 0.5557, 0.0984, 0.7035], ["O", 0.3647, 0.5687, 0.5965], ["Zr", 0.871, 0.5818, 0.6756], ["O", 0.1199, 0.5854, 0.503], ["O", 0.2191, 0.298, 0.5201], ["O", 0.3079, 0.6239, 0.9189], ["O", 0.8232, 0.6632, 0.8249], ["Zr", 0.0439, 0.2381, 0.5443], ["O", 0.4113, 0.3396, 0.5889], ["O", 0.5996, 0.213, 0.9451], ["O", 0.8748, 0.8225, 0.7686], ["O", 0.5674, 0.0574, 0.6155], ["Zr", 0.4385, 0.3406, 0.8188], ["O", 0.9876, 0.3314, 0.7706], ["O", 0.5049, 0.2718, 0.7589], ["Zr", 0.2449, 0.9066, 0.757], ["Zr", 0.1329, 0.1907, 0.8045], ["Zr", 0.072, 0.353, 0.6434], ["O", 0.1225, 0.6978, 0.967], ["O", 0.5836, 0.8846, 0.6787], ["O", 0.2319, 0.7462, 0.641], ["O", 0.8694, 0.693, 0.9137], ["O", 0.2925, 0.9761, 0.6159], ["Zr", 0.1933, 0.8331, 0.59], ["Zr", 0.3016, 0.427, 0.5526], ["O", 0.142, 0.2115, 0.6013], ["Zr", 0.969, 0.3388, 0.9018], ["O", 0.8994, 0.86, 0.981], ["Zr", 0.9073, 0.9448, 0.5665], ["O", 0.5194, 0.7329, 0.9389], ["O", 0.9174, 0.3872, 0.6826], ["O", 0.6937, 0.4591, 0.6707], ["Zr", 0.4696, 0.6931, 0.5503], ["O", 0.8771, 0.0154, 0.6992], ["O", 0.0621, 0.1921, 0.8682], ["O", 0.2408, 0.3902, 0.6712], ["O", 0.0033, 0.1028, 0.7695], ["O", 0.5378, 0.5044, 0.7742], ["O", 0.0491, 0.546, 0.6473], ["O", 0.4755, 0.0195, 0.7908], ["O", 0.2942, 0.7622, 0.5393], ["O", 0.5608, 0.2244, 0.8408], ["O", 0.3125, 0.1446, 0.674], ["O", 0.5765, 0.6397, 0.8615], ["O", 0.4987, 0.3572, 0.6825], ["O", 0.4398, 0.5898, 0.6761], ["O", 0.5202, 0.8112, 0.5999], ["O", 0.1618, 0.3872, 0.8266], ["Zr", 0.7101, 0.0282, 0.6725], ["O", 0.9571, 0.7337, 0.6858], ["O", 0.0615, 0.9616, 0.6042], ["Zr", 0.4854, 0.5498, 0.9178], ["O", 0.6904, 0.9779, 0.7527], ["O", 0.1269, 0.697, 0.8656], ["O", 0.9897, 0.3966, 0.5183], ["O", 0.7375, 0.382, 0.5123], ["O", 0.0496, 0.1975, 0.6798], ["O", 0.4044, 0.5271, 0.5126], ["O", 0.8476, 0.5245, 0.6059], ["Zr", 0.79, 0.3391, 0.6313], ["O", 0.7469, 0.2735, 0.755], ["Zr", 0.918, 0.2003, 0.7255], ["O", 0.9388, 0.4767, 0.8573], ["Zr", 0.2404, 0.575, 0.6512], ["O", 0.6579, 0.5269, 0.9358], ["O", 0.5653, 0.7032, 0.7343], ["O", 0.7222, 0.8556, 0.8794], ["Zr", 0.3814, 0.0477, 0.8532], ["O", 0.3229, 0.2152, 0.8287], ["O", 0.8614, 0.6132, 0.5278], ["Zr", 0.223, 0.7934, 0.9162], ["O", 0.1008, 0.81, 0.769], ["O", 0.1367, 0.4425, 0.918], ["O", 0.2769, 0.0818, 0.9052], ["O", 0.9412, 0.8942, 0.5011], ["O", 0.2549, 0.5837, 0.8019], ["O", 0.9151, 0.1087, 0.5477], ["O", 0.3981, 0.4653, 0.8652], ["Zr", 0.979, 0.876, 0.7191], ["Zr", 0.6159, 0.1339, 0.7794], ["Zr", 0.1605, 0.4574, 0.7656], ["Zr", 0.0039, 0.5704, 0.5684], ["O", 0.7344, 0.075, 0.8281], ["O", 0.772, 0.9681, 0.6111], ["O", 0.3581, 0.8584, 0.872], ["O", 0.7415, 0.6929, 0.6597], ["O", 0.6266, 0.074, 0.5084], ["O", 0.1393, 0.9603, 0.7025], ["O", 0.9364, 0.8784, 0.8478], ["O", 0.6111, 0.8139, 0.8083], ["O", 0.5052, 0.8688, 0.5179], ["O", 0.1485, 0.1111, 0.9873], ["Zr", 0.3883, 0.6109, 0.7485], ["O", 0.0107, 0.5693, 0.7768], ["O", 0.3295, 0.8587, 0.97], ["O", 0.0817, 0.9155, 0.9182], ["O", 0.371, 0.7809, 0.7722], ["O", 0.9935, 0.2222, 0.9508], ["O", 0.3443, 0.4258, 0.758], ["O", 0.8746, 0.4522, 0.9401], ["Zr", 0.6338, 0.3986, 0.7298], ["Zr", 0.8823, 0.8649, 0.9127], ["Zr", 0.7901, 0.5545, 0.8886], ["O", 0.0985, 0.1155, 0.492], ["Zr", 0.5768, 0.7127, 0.6579], ["Zr", 0.6169, 0.9476, 0.5656], ["O", 0.2001, 0.2672, 0.7495]]}, "structure_after_r2scan": {"lattice_angstrom": [[11.355, 0.0, 0.0], [0.0, 11.355, 0.0], [0.0, 0.0, 30.301]], "sites_fractional": [["Ga", 0.9995, 0.0038, 0.4641], ["In", 0.2295, 0.207, 0.4638], ["Ga", 0.0317, 0.4874, 0.4687], ["In", 0.2247, 0.7188, 0.4741], ["Ga", 0.5324, 0.9739, 0.4701], ["In", 0.7182, 0.222, 0.4838], ["Ga", 0.5112, 0.5316, 0.465], ["In", 0.7949, 0.7543, 0.4873], ["P", 0.1226, 0.3598, 0.4174], ["P", 0.3991, 0.1075, 0.4272], ["P", 0.117, 0.8673, 0.4237], ["P", 0.3848, 0.643, 0.4202], ["P", 0.6071, 0.368, 0.428], ["P", 0.8718, 0.1338, 0.4256], ["P", 0.6421, 0.853, 0.424], ["P", 0.898, 0.6208, 0.4283], ["Ga", 0.9932, 0.2473, 0.3743], ["In", 0.2527, 0.9956, 0.3764], ["Ga", 0.9981, 0.7458, 0.376], ["In", 0.2543, 0.5021, 0.3749], ["Ga", 0.4989, 0.2505, 0.3766], ["In", 0.75, 0.9995, 0.376], ["Ga", 0.5075, 0.757, 0.3742], ["In", 0.7507, 0.4979, 0.3801], ["P", 0.1144, 0.125, 0.3279], ["P", 0.3856, 0.375, 0.3279], ["P", 0.1144, 0.625, 0.3279], ["P", 0.3856, 0.875, 0.3279], ["P", 0.6144, 0.125, 0.3279], ["P", 0.8856, 0.375, 0.3279], ["P", 0.6144, 0.625, 0.3279], ["P", 0.8856, 0.875, 0.3279], ["Ga", 0.0, 0.0, 0.281], ["In", 0.25, 0.25, 0.281], ["Ga", 0.0, 0.5, 0.281], ["In", 0.25, 0.75, 0.281], ["Ga", 0.5, 0.0, 0.281], ["In", 0.75, 0.25, 0.281], ["Ga", 0.5, 0.5, 0.281], ["In", 0.75, 0.75, 0.281], ["P", 0.1144, 0.375, 0.2342], ["P", 0.3856, 0.125, 0.2342], ["P", 0.1144, 0.875, 0.2342], ["P", 0.3856, 0.625, 0.2342], ["P", 0.6144, 0.375, 0.2342], ["P", 0.8856, 0.125, 0.2342], ["P", 0.6144, 0.875, 0.2342], ["P", 0.8856, 0.625, 0.2342], ["Ga", 0.0, 0.25, 0.1874], ["In", 0.25, 0.0, 0.1874], ["Ga", 0.0, 0.75, 0.1874], ["In", 0.25, 0.5, 0.1874], ["Ga", 0.5, 0.25, 0.1874], ["In", 0.75, 0.0, 0.1874], ["Ga", 0.5, 0.75, 0.1874], ["In", 0.75, 0.5, 0.1874], ["P", 0.1144, 0.125, 0.1405], ["P", 0.3856, 0.375, 0.1405], ["P", 0.1144, 0.625, 0.1405], ["P", 0.3856, 0.875, 0.1405], ["P", 0.6144, 0.125, 0.1405], ["P", 0.8856, 0.375, 0.1405], ["P", 0.6144, 0.625, 0.1405], ["P", 0.8856, 0.875, 0.1405], ["Ga", 0.999, 0.9997, 0.097], ["In", 0.254, 0.2532, 0.0902], ["Ga", 0.9987, 0.4996, 0.0925], ["In", 0.2548, 0.7427, 0.0935], ["Ga", 0.501, 0.0066, 0.0911], ["In", 0.7445, 0.2554, 0.0932], ["Ga", 0.4942, 0.5067, 0.0897], ["In", 0.7431, 0.7528, 0.0902], ["P", 0.1177, 0.3855, 0.0416], ["P", 0.404, 0.1433, 0.0416], ["P", 0.116, 0.8779, 0.0539], ["P", 0.3659, 0.6163, 0.038], ["P", 0.6162, 0.3837, 0.0432], ["P", 0.8826, 0.1214, 0.0507], ["P", 0.6002, 0.8787, 0.0391], ["P", 0.8833, 0.6225, 0.0446], ["Ga", 0.0277, 0.2196, 0.0102], ["In", 0.2651, 0.9954, 0.0117], ["Ga", 0.0032, 0.7601, 0.0062], ["In", 0.1992, 0.5221, 0.9767], ["Ga", 0.5007, 0.2956, 0.986], ["In", 0.7646, 0.9934, 0.9997], ["Ga", 0.4473, 0.7726, 0.9947], ["In", 0.7553, 0.496, 0.9933], ["O", 0.5177, 0.0033, 0.8844], ["O", 0.7409, 0.8536, 0.5433], ["Zr", 0.5272, 0.8199, 0.8803], ["O", 0.751, 0.531, 0.747], ["O", 0.7511, 0.1966, 0.6688], ["Zr", 0.5077, 0.8771, 0.7485], ["O", 0.9293, 0.3291, 0.5968], ["O", 0.6997, 0.468, 0.8304], ["O", 0.0458, 0.7082, 0.5747], ["O", 0.3578, 0.9284, 0.7124], ["Zr", 0.7022, 0.5184, 0.551], ["Zr", 0.4154, 0.0154, 0.6579], ["Zr", 0.1364, 0.0655, 0.6461], ["O", 0.2069, 0.0201, 0.8061], ["O", 0.7758, 0.0266, 0.9316], ["Zr", 0.9804, 0.724, 0.816], ["O", 0.2082, 0.5893, 0.7174], ["Zr", 0.6704, 0.1495, 0.8936], ["Zr", 0.4823, 0.4466, 0.6229], ["Zr", 0.6379, 0.6257, 0.7983], ["O", 0.5679, 0.5977, 0.5947], ["Zr", 0.0958, 0.0883, 0.9226], ["O", 0.7994, 0.2619, 0.8845], ["Zr", 0.3329, 0.2829, 0.7116], ["Zr", 0.8568, 0.4509, 0.7954], ["Zr", 0.2031, 0.5267, 0.8659], ["O", 0.4169, 0.4205, 0.9612], ["Zr", 0.7538, 0.9029, 0.8157], ["O", 0.6301, 0.3745, 0.5935], ["O", 0.6051, 0.6265, 0.5056], ["O", 0.1409, 0.4573, 0.5916], ["O", 0.536, 0.0978, 0.7042], ["O", 0.3416, 0.5773, 0.595], ["Zr", 0.8478, 0.5763, 0.6788], ["O", 0.152, 0.5649, 0.4997], ["O", 0.2053, 0.3002, 0.5215], ["O", 0.2935, 0.6217, 0.9189], ["O", 0.8044, 0.6603, 0.8259], ["Zr", 0.0331, 0.2437, 0.5442], ["O", 0.3843, 0.3507, 0.5852], ["O", 0.5832, 0.216, 0.9445], ["O", 0.855, 0.8201, 0.77], ["O", 0.5468, 0.0567, 0.6163], ["Zr", 0.4173, 0.3366, 0.819], ["O", 0.9706, 0.3273, 0.7712], ["O", 0.484, 0.2673, 0.7588], ["Zr", 0.2232, 0.9041, 0.7572], ["Zr", 0.1133, 0.1859, 0.805], ["Zr", 0.0557, 0.3461, 0.6459], ["O", 0.1131, 0.6944, 0.9676], ["O", 0.5607, 0.8825, 0.6793], ["O", 0.2109, 0.746, 0.6434], ["O", 0.8451, 0.6905, 0.9163], ["O", 0.273, 0.9689, 0.6171], ["Zr", 0.1746, 0.8224, 0.5891], ["Zr", 0.2778, 0.4466, 0.5475], ["O", 0.1169, 0.2037, 0.6019], ["Zr", 0.9565, 0.3374, 0.9023], ["O", 0.8888, 0.8589, 0.9821], ["Zr", 0.8873, 0.9611, 0.5648], ["O", 0.5061, 0.7288, 0.9392], ["O", 0.8994, 0.3783, 0.6842], ["O", 0.6795, 0.453, 0.6726], ["Zr", 0.4578, 0.6979, 0.549], ["O", 0.8539, 0.0126, 0.7004], ["O", 0.0464, 0.1886, 0.8691], ["O", 0.2202, 0.3876, 0.6735], ["O", 0.9834, 0.0996, 0.7701], ["O", 0.5195, 0.4994, 0.7747], ["O", 0.0251, 0.5384, 0.6489], ["O", 0.4574, 0.0156, 0.7927], ["O", 0.2852, 0.7665, 0.5385], ["O", 0.5441, 0.2245, 0.8407], ["O", 0.2912, 0.1415, 0.673], ["O", 0.561, 0.6345, 0.8627], ["O", 0.4778, 0.3567, 0.6817], ["O", 0.4168, 0.5876, 0.6756], ["O", 0.5071, 0.8123, 0.5996], ["O", 0.1447, 0.3846, 0.8273], ["Zr", 0.6878, 0.0289, 0.6728], ["O", 0.9337, 0.7286, 0.688], ["O", 0.041, 0.9519, 0.602], ["Zr", 0.4706, 0.5468, 0.918], ["O", 0.6682, 0.9731, 0.7539], ["O", 0.1089, 0.6938, 0.8662], ["O", 0.9859, 0.4089, 0.5202], ["O", 0.7334, 0.3784, 0.517], ["O", 0.0313, 0.1894, 0.6805], ["O", 0.4061, 0.5334, 0.513], ["O", 0.8205, 0.5246, 0.6095], ["Zr", 0.771, 0.3388, 0.631], ["O", 0.7266, 0.2684, 0.7552], ["Zr", 0.8983, 0.1977, 0.7255], ["O", 0.9213, 0.4743, 0.8577], ["Zr", 0.2181, 0.5743, 0.6502], ["O", 0.6412, 0.5205, 0.937], ["O", 0.5419, 0.6996, 0.7351], ["O", 0.7033, 0.8553, 0.8805], ["Zr", 0.3622, 0.0427, 0.8545], ["O", 0.3047, 0.2099, 0.8313], ["O", 0.8465, 0.6118, 0.532], ["Zr", 0.2055, 0.7907, 0.9167], ["O", 0.079, 0.8076, 0.7694], ["O", 0.1224, 0.4407, 0.9185], ["O", 0.2601, 0.0733, 0.9076], ["O", 0.9323, 0.8975, 0.5032], ["O", 0.238, 0.5803, 0.802], ["O", 0.8915, 0.1254, 0.5446], ["O", 0.3818, 0.4598, 0.8662], ["Zr", 0.9564, 0.8731, 0.7198], ["Zr", 0.5962, 0.1301, 0.7799], ["Zr", 0.1415, 0.4523, 0.7657], ["Zr", 0.9796, 0.5481, 0.5738], ["O", 0.7156, 0.0717, 0.8288], ["O", 0.7541, 0.9775, 0.6109], ["O", 0.3416, 0.8542, 0.8724], ["O", 0.7175, 0.6882, 0.6637], ["O", 0.6182, 0.0728, 0.5099], ["O", 0.1165, 0.9556, 0.7022], ["O", 0.9177, 0.8736, 0.8491], ["O", 0.591, 0.8089, 0.8095], ["O", 0.4956, 0.8686, 0.5172], ["O", 0.1391, 0.1111, 0.9877], ["Zr", 0.3664, 0.6067, 0.7485], ["O", 0.9921, 0.5648, 0.7776], ["O", 0.3176, 0.8557, 0.97], ["O", 0.0643, 0.9113, 0.9196], ["O", 0.3476, 0.7782, 0.7719], ["O", 0.9813, 0.2225, 0.952], ["O", 0.3251, 0.4213, 0.7585], ["O", 0.8596, 0.4496, 0.9403], ["Zr", 0.6126, 0.3928, 0.7296], ["Zr", 0.8642, 0.8619, 0.914], ["Zr", 0.7722, 0.5507, 0.8893], ["O", 0.0907, 0.1136, 0.4951], ["Zr", 0.5546, 0.7103, 0.658], ["Zr", 0.6021, 0.9502, 0.566], ["O", 0.1844, 0.2605, 0.7507]]}, "definitions": "The barrier for holes is the channel's valence edge less the insulator's, and that for electrons is the insulator's conduction edge less the channel's. By our own rule, the glass's valence edge passes over one filled level for every 20 anions, which in oxides usually puts it 0.2 to 0.7 eV under the highest, and with nitrogen can put it further. Its conduction edge passes over up to as many empty levels that are spread over fewer than ten atoms.", "run_times": ["r²SCAN and HSE06 on the channel's crystal in our DFT code (8 atoms): 85 s on 16 vCPUs (Intel Xeon).", "melt, quench and vibrations of the glass with PET-MAD, 6 runs (99 atoms): 888 to 1,535 s each on 4 vCPUs (AMD EPYC, Intel Xeon).", "r²SCAN relaxation of the glass in our DFT code, 6 runs (99 atoms): 70 to 394 s each on 16 vCPUs (AMD EPYC, Intel Xeon).", "levels of the glass in our DFT code, once with HSE06 and twice with dielectric-dependent PBE0, 6 runs (99 atoms): 195 to 486 s each on 16 vCPUs (AMD EPYC, Intel Xeon).", "melt and quench of the insulator on the channel with PET-MAD, 10 runs (226 atoms): 668 to 1,276 s each on 16 vCPUs (AMD EPYC, Intel Xeon).", "r²SCAN relaxation of the stack in our DFT code, 10 runs (226 atoms): 157 to 499 s each on 16 vCPUs (AMD EPYC, Intel Xeon)."]}